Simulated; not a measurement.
{"formula": "RbPaF6", "space_group": "Cmme", "property": "spin–orbit splittings at the band edges", "method": {"name": "r²SCAN with spin–orbit coupling", "program": "dft", "known_error": "In our tests on 11 semiconductors with no atom heavier than tellurium, r²SCAN's split-off energies were typically 5% under the measured ones (in Carrier and Wei, arXiv:cond-mat/0403409), while its gaps are usually too narrow, and its spin splittings have had only one test against measurement (Sakano et al., arXiv:1205.3005)."}, "notes": ["The bands, and so the gap, were made self-consistent with spin–orbit coupling, with no atom moved.", "The crystal has an inversion, which with time reversal keeps every level twofold, so no band's spins are split.", "Coordinates of k are in the reciprocal axes of the conventional cell.", "The remaining notes are on the crystal's structure and ground state.", "Few compounds of Pa have been made, so a missing competing phase is likelier than usual.", "Where empty 5f levels set the gap, that in r²SCAN+rVV10 can be far narrower than a hybrid functional's, and we haven't tested it against measurement.", "With spin–orbit coupling a gap in r²SCAN+rVV10 is usually too narrow, so it needn't be nearer the real one than the gap without."], "values": {"r²SCAN_gap_without_the_coupling_eV": 4.59, "r²SCAN_gap_with_the_coupling_eV": 4.41, "valence_top_at": "zone-boundary point k = (0, 1, 0)", "conduction_bottom_at": "zone-boundary point k = (0, 1, 0)", "valence_spin_splitting_meV": 0, "valence_spin_splitting_coefficient_α_eV_Å": 0, "conduction_spin_splitting_meV": 0, "conduction_spin_splitting_coefficient_α_eV_Å": 0}, "structure": {"cell": {"a": 7.912, "b": 10.804, "c": 6.902}, "sites": [["Rb", "4g", 0, 0.25, 0.4826], ["Pa", "4e", 0.25, 0.25, 0], ["F", "8m", 0, 0.1406, 0.0379], ["F", "16o", 0.2239, 0.1341, 0.7552]], "relaxed_in": "r²SCAN+rVV10", "starting_structure": "a calculated one from the Materials Project"}, "ground_state": {"method": "r²SCAN+rVV10", "program": "dft", "energy_above_hull_meV_per_atom": 123, "magnetic_order": "none"}, "notes_on_the_results": {"notes": ["Without the coupling, neither edge is a threefold level that lies clear of the other bands, so no split-off energy is given.", "The remaining notes are on the crystal's structure and ground state.", "The crystal lies 123 meV per atom above another structure of this formula, one from our own calculations in space group Cmme too but with its atoms arranged differently."]}, "run_times": {"this_property": ["r²SCAN single point, 2 runs (16 atoms): 17 s (36 k-points) and 31 s (144 k-points) on 4 vCPUs (AMD EPYC).", "r²SCAN single point with band energies (16 atoms, 36 k-points, bands at 56 k-points): 11 s on 16 vCPUs (AMD EPYC).", "r²SCAN single point with band energies (16 atoms, 36 k-points, bands at 16 k-points): 14 s on 4 vCPUs (AMD EPYC).", "r²SCAN+SOC single point with band energies (16 atoms, 36 k-points, with a search for the band edges over many further k-points): 2.5 min on 16 vCPUs (AMD EPYC).", "Together these used 48 vCPU-minutes."]}}